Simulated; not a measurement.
{"formula": "Hf3MoZn2", "space_group": "Cmmm", "property": "electric field gradients and quadrupole couplings", "method": {"name": "r²SCAN", "program": "dft", "known_error": "In our tests on 74 crystals, 83 quadrupole couplings of various elements lay typically 10% from the measured ones, and within 25% four times in five, though small ones can be far off."}, "notes": ["The gradients are for atoms at rest. Vzz is the tensor's principal value of largest size. A coupling is the size of eQVzz/h, for the isotope's tabulated quadrupole moment Q (Stone, IAEA, INDC(NDS)-0833, 2021). A site's number counts its element's sites in the structure's order.", "Spin–orbit coupling is left out, which can move the gradients at and beside Hf. In our tests it moved some heavy elements' by next to nothing, and Bi's in Bi₂Se₃ by over half."], "caution": "Some of these results are doubtful; see the notes after them.", "structure": {"cell": {"a": 4.693, "b": 14.14, "c": 6.526}, "sites": [["Hf", "4k", 0, 0, 0.2469], ["Hf", "8n", 0, 0.3315, 0.2426], ["Mo", "4i", 0, 0.1626, 0], ["Zn", "2b", 0.5, 0, 0], ["Zn", "2c", 0.5, 0, 0.5], ["Zn", "4j", 0, 0.1663, 0.5]], "relaxed_in": "r²SCAN", "starting_structure": "a calculated one from the Alexandria database"}, "values": {"sites": {"Hf1": {"Vzz_1e21_V_per_m2": 11.7, "asymmetry": 0.4, "isotope": "177Hf", "quadrupole_coupling_size_MHz": 953, "highest_NQR_line_MHz": 201}, "Hf2": {"Vzz_1e21_V_per_m2": -5.39, "asymmetry": 0.61, "isotope": "177Hf", "quadrupole_coupling_size_MHz": 439, "highest_NQR_line_MHz": 90.4}, "Mo": {"Vzz_1e21_V_per_m2": 4.07, "asymmetry": 0.9, "isotope": "95Mo", "quadrupole_coupling_size_MHz": 2.16, "highest_NQR_line_MHz": 0.582}, "Zn1": {"Vzz_1e21_V_per_m2": 1.41, "asymmetry": 0.33, "Vzz_axis": "along c", "isotope": "67Zn", "quadrupole_coupling_size_MHz": 4.17, "highest_NQR_line_MHz": 1.22}, "Zn2": {"Vzz_1e21_V_per_m2": -1.38, "asymmetry": 0.6, "Vzz_axis": "along c", "isotope": "67Zn", "quadrupole_coupling_size_MHz": 4.07, "highest_NQR_line_MHz": 1.15}, "Zn3": {"Vzz_1e21_V_per_m2": -1.77, "asymmetry": 0.55, "Vzz_axis": "along c", "isotope": "67Zn", "quadrupole_coupling_size_MHz": 5.22, "highest_NQR_line_MHz": 1.49}}}, "ground_state": {"method": "r²SCAN", "program": "dft", "energy_above_hull_meV_per_atom": 5, "magnetic_order": "none"}, "notes_on_the_results": {"notes": ["At Hf1, Hf2 and Mo, a coarser mesh of k-points may change the gradient by up to a quarter, or by 0.04 × 10²¹ V/m² where it is small.", "Where the asymmetry is near 1, Vzz's sign and axis say little."]}, "run_times": {"this_property": ["r²SCAN single point with electric field gradients, 2 runs (12 atoms): 18 s (432 k-points) and 31 s (900 k-points) on 16 vCPUs (AMD EPYC)."]}}